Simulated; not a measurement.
{"formula": "CaPd4P2", "space_group": "P4_2/mnm", "property": "electric field gradients and quadrupole couplings", "method": {"name": "r²SCAN", "program": "dft", "known_error": "In our tests on 74 crystals, 83 quadrupole couplings of various elements lay typically 10% from the measured ones, and within 25% four times in five, though small ones can be far off."}, "notes": ["The gradients are for atoms at rest. Vzz is the tensor's principal value of largest size. A coupling is the size of eQVzz/h, for the isotope's tabulated quadrupole moment Q (Stone, IAEA, INDC(NDS)-0833, 2021)."], "caution": "Some of these results are doubtful; see the notes after them.", "structure": {"cell": {"a": 7.776, "c": 3.715}, "sites": [["Ca", "2a", 0, 0, 0], ["Pd", "8i", 0.1781, 0.5743, 0], ["P", "4f", 0.2723, 0.2723, 0]], "relaxed_in": "r²SCAN", "starting_structure": "a calculated one from the Alexandria database"}, "values": {"sites": {"Ca": {"Vzz_1e21_V_per_m2": -1.91, "asymmetry": 0.62, "Vzz_axis": "at right angles to c (towards a neighbouring P)", "isotope": "43Ca", "quadrupole_coupling_size_MHz": 1.88, "highest_NQR_line_MHz": 0.387}, "Pd": {"Vzz_1e21_V_per_m2": null}, "P": {"Vzz_1e21_V_per_m2": -1.49, "asymmetry": 0.62}}}, "ground_state": {"method": "r²SCAN", "program": "dft", "energy_above_hull_meV_per_atom": 36, "magnetic_order": "none"}, "notes_on_the_results": {"notes": ["In 10²¹ V/m², Vzz comes out as −3.22 (asymmetry 0.63) at Pd. That isn't given as a value, since it's what is left of large parts that cancel, on which our codes have disagreed.", "At P, a coarser mesh of k-points may change the gradient by up to a quarter, or by 0.04 × 10²¹ V/m² where it is small.", "The remaining notes are on the crystal's structure and ground state.", "The crystal lies 36 meV per atom above another structure of this formula, one built by analogy with a form of CePt₄P₂, in space group Pnma."]}, "run_times": {"this_property": ["r²SCAN single point with electric field gradients (14 atoms, 792 k-points): 13 s on 16 vCPUs (AMD EPYC).", "r²SCAN single point with electric field gradients (14 atoms, 400 k-points): 21 s on 4 vCPUs (AMD EPYC).", "Together these used 4.9 vCPU-minutes."]}}